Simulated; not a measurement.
{"material": "amorphous SiO₂/largely crystalline HfO₂ with an oxide layer of 50% Pa and 50% Ti, at 3.6×10¹⁴ cations/cm²", "family": "thinner and thicker dipole layers between amorphous silica and largely crystalline hafnia", "design": {"dopant": "Pa", "codopant": "Ti", "share": 50, "cations": 4}, "added_cations_1e14_per_cm2": {"Pa": 1.81, "Ti": 1.81}, "method": "Learned potentials made this structure. NEP89 quenched the two films, and PET-MAD relaxed them, and then, with every mass set to 25 u, melted the middle of the stack at 5000 K, held it at 3200 K for 4.5 ps, cooled it to 1400 K in 9 ps and then to 100 K, and relaxed it. r²SCAN at 500 eV (PAW, Γ point, dipole correction) then relaxed it for up to 12 steps, towards 0.12 eV/Å. Atoms tagged 0 stayed where the potentials put them, and those tagged 2 moved as one body. The undoped stacks' and crystalline oxides' values were calculated beforehand in the DFT code, with the same PAW files. A threshold shift is the vacuum step of a blank, which is the same stack with a layer of HfO₂, less this stack's. The blank's layer has as many cations as this one. What HSE06 adds to the blank is taken from a blank with eight. No cell was tested for whether bonds still join the silica to the hafnia.", "check_against_measurements": "At this dose the method failed its check. With La, Al and Y, mean shifts from the blank were 0.165 V off, where predicting no shift gives 0.166, though the three came out in the measured order. From the stack with no layer, which wasn't the check's zero, they were 0.05 V off. The measured values were interpolated or scaled from other doses, and the other elements and quantities are unchecked at this one. No measured shift was compared for Pa. Measured with Ti alone, in other stacks: about +0.25 V for 1 nm of its oxide (Maeng et al., Applied Physics Letters 96, 082905, 2010).", "limits": "There is no silicon channel, gate metal or fixed charge, and the layer was put at the interface by hand. The potentials have no explicit long-range electrostatics. PET-MAD's energies favour large dipoles more than r²SCAN's do, so it probably exaggerates differences between layers. The slab's free faces can set its gap. The melt's height is fixed by an assumed volume for each oxide, which the added thickness mostly repeats.", "note": "This is one small glass. Its step scatters from glass to glass by 0.6 to 1.2 V, depending on the layer, so only the mean of many is a prediction. A state's shares are as the DFT code divides it among the atoms, and another division would give other shares.", "zero_of_the_shifts": "The blank only adds HfO₂ to HfO₂, which should shift nothing, yet its vacuum step lies 0.21 ± 0.05 V from that of the stack with no layer, for an unknown cause. So the zero of these shifts is unsure by about that much, and those from the blank were mostly more negative than the measured ones. This layer's mean shift is negative from the blank and positive from the stack with no layer, so the calculation doesn't show which way it moves a threshold.", "threshold_shift_of_all_cells_V": {"mean": -0.113, "standard_error": 0.058, "cells": 128, "mean_from_the_stack_with_no_layer": 0.1}, "r2SCAN": {"vacuum_step_hafnia_less_silica_eV": -0.979, "slab_gap_eV": 3.154, "highest_filled_state_shares": {"Si": 0.0, "O": 0.93, "Hf": 0.02, "Pa": 0.04, "Ti": 0.01}, "lowest_empty_state_shares": {"Si": 0.0, "O": 0.22, "Hf": 0.05, "Pa": 0.0, "Ti": 0.73}, "threshold_shift_V": -0.828, "largest_force_left_eV_per_angstrom": 0.091, "dopants": {"Pa": {"effective_coordination_number": 4.58, "oxygen_bond_angstrom": 2.119, "share_of_its_oxygens_on_Si": 0.1, "share_of_its_oxygens_on_Hf": 0.8}, "Ti": {"effective_coordination_number": 3.96, "oxygen_bond_angstrom": 1.854, "share_of_its_oxygens_on_Si": 0.0, "share_of_its_oxygens_on_Hf": 0.89}}, "Si_O_Si_bridges": 44, "oxygens_on_one_Si": 8, "O_O_bonds": 0}, "structure_from_the_learned_potentials": {"cell_angstrom": [10.5, 10.5, 28.0], "elements": "Si O O Si O O Si O O O O O O O O O O O Si Si O Si O O O O Si Si O O Si O O Si Si O Si O Si Si O O O O Si Si O O O O O O O Si Si O O O Si Si Si O O Si O O O Si O O O Si O Hf Hf O Hf O O O Hf O O Hf O O O O O O Hf Hf Hf O O O O Hf O Hf Hf O O Hf Hf O O Hf O Hf Hf O Hf O Hf O Hf O O O O O Hf O O Hf O O O Hf O O O O O O O O O O O Hf O Hf O Pa Ti O O O O O O O Ti O Pa", "tags": "1101100101110010011011110110010001000101000001111001001000110110100010101112221221122122211212112222111212211222211211112211221211212112212211121111111111111", "positions_angstrom": [[4.374, 9.935, 11.521], [3.928, 6.672, 9.783], [6.627, 9.704, 5.422], [9.702, 1.82, 12.08], [8.406, 7.323, 14.053], [6.718, 4.893, 7.616], [4.509, 2.993, 8.329], [5.893, 2.902, 9.15], [7.6, 8.615, 7.714], [0.34, 0.649, 12.21], [6.135, 3.384, 12.245], [6.575, 7.668, 9.905], [5.556, 5.339, 5.279], [1.045, 4.351, 5.94], [4.375, 9.939, 9.898], [8.348, 3.036, 8.28], [1.243, 9.675, 5.553], [7.392, 4.67, 10.245], [10.242, 6.303, 10.315], [0.204, 8.68, 6.33], [4.7, 8.32, 11.731], [8.181, 8.257, 15.379], [2.889, 0.037, 11.91], [0.783, 7.531, 10.042], [4.457, 6.346, 7.399], [8.25, 1.2, 12.335], [5.214, 7.169, 10.675], [7.862, 9.688, 6.499], [9.864, 2.401, 6.243], [0.44, 4.824, 10.173], [4.021, 10.445, 8.439], [7.293, 3.114, 5.831], [2.915, 6.08, 5.306], [0.617, 3.195, 9.892], [3.371, 5.82, 8.461], [4.822, 3.277, 6.75], [7.117, 3.914, 8.86], [9.068, 9.063, 9.881], [1.555, 5.878, 6.195], [6.787, 4.748, 11.757], [3.652, 4.265, 8.879], [3.831, 10.454, 5.318], [1.917, 5.953, 7.777], [3.85, 1.557, 8.528], [6.113, 4.17, 6.278], [1.581, 0.682, 11.181], [5.686, 5.998, 11.759], [9.843, 6.601, 11.862], [5.369, 0.33, 12.395], [1.891, 1.73, 6.172], [5.171, 9.845, 7.457], [1.782, 2.227, 10.608], [8.015, 0.734, 6.988], [0.844, 2.901, 6.676], [9.14, 6.128, 13.229], [9.223, 9.119, 5.821], [2.683, 10.059, 7.603], [0.941, 3.118, 8.29], [0.185, 8.959, 9.523], [8.014, 7.989, 9.175], [2.395, 0.167, 6.117], [3.2, 5.669, 14.752], [9.023, 9.616, 15.151], [8.362, 2.306, 6.809], [1.112, 10.186, 9.991], [4.749, 7.971, 5.4], [0.517, 7.113, 5.938], [4.431, 6.442, 5.784], [8.967, 6.617, 9.28], [0.293, 8.938, 7.937], [9.796, 2.511, 10.581], [5.069, 9.499, 5.858], [4.128, 9.852, 16.78], [7.083, 1.143, 18.947], [0.471, 9.727, 15.53], [3.606, 9.107, 20.902], [4.723, 7.359, 21.19], [6.088, 0.356, 22.663], [2.0, 0.887, 18.565], [3.604, 5.612, 20.902], [4.721, 0.358, 21.188], [10.254, 5.448, 14.216], [4.85, 4.247, 16.511], [7.386, 9.101, 22.291], [3.606, 2.11, 20.9], [6.588, 8.504, 15.554], [8.856, 5.605, 20.902], [6.132, 2.102, 20.704], [8.531, 0.352, 22.713], [0.497, 5.819, 17.271], [8.972, 5.618, 18.003], [2.138, 9.106, 22.295], [9.206, 9.035, 18.367], [3.282, 3.86, 22.714], [9.349, 0.571, 19.061], [4.605, 3.744, 19.111], [8.53, 3.85, 22.712], [4.72, 3.86, 21.188], [8.535, 7.354, 22.719], [7.383, 2.101, 22.289], [3.605, 2.01, 18.436], [4.006, 2.696, 14.068], [1.889, 0.384, 14.792], [2.135, 2.108, 22.29], [5.501, 8.732, 17.483], [0.839, 3.858, 22.664], [8.857, 9.101, 20.901], [9.992, 3.271, 15.107], [3.475, 2.092, 16.479], [9.975, 7.353, 21.194], [9.971, 3.853, 21.189], [0.886, 9.097, 20.711], [7.386, 5.602, 22.291], [1.061, 7.942, 15.046], [1.315, 6.032, 15.396], [3.287, 7.36, 22.721], [0.404, 1.949, 18.376], [6.996, 5.298, 17.832], [0.321, 9.491, 17.435], [7.273, 9.76, 18.066], [6.134, 9.1, 20.707], [6.094, 7.354, 22.664], [6.634, 1.774, 13.268], [8.677, 7.586, 16.818], [6.089, 3.856, 22.662], [2.135, 5.608, 22.294], [10.344, 1.838, 16.471], [0.882, 2.102, 20.706], [7.792, 2.812, 14.704], [6.883, 3.895, 16.151], [6.133, 5.603, 20.706], [1.474, 3.885, 15.442], [0.883, 5.602, 20.708], [9.948, 4.012, 18.99], [9.641, 7.245, 19.13], [3.281, 0.359, 22.713], [8.855, 2.101, 20.898], [7.062, 2.412, 17.59], [0.844, 7.353, 22.669], [0.84, 0.358, 22.664], [5.077, 0.639, 19.004], [4.962, 5.583, 18.231], [4.886, 6.983, 16.624], [9.971, 0.352, 21.189], [6.31, 5.446, 14.768], [3.93, 0.442, 14.899], [1.458, 5.152, 18.754], [2.913, 5.882, 18.198], [1.935, 3.421, 18.48], [4.044, 8.643, 14.307], [5.889, 0.9, 14.981], [8.025, 5.087, 12.732], [5.053, 7.469, 19.043], [8.868, 4.508, 16.317], [3.41, 3.673, 15.367], [10.138, 2.868, 13.209], [5.082, 6.98, 14.444]]}, "structure_after_r2SCAN": {"cell_angstrom": [10.5, 10.5, 28.0], "elements": "Si O O Si O O Si O O O O O O O O O O O Si Si O Si O O O O Si Si O O Si O O Si Si O Si O Si Si O O O O Si Si O O O O O O O Si Si O O O Si Si Si O O Si O O O Si O O O Si O Hf Hf O Hf O O O Hf O O Hf O O O O O O Hf Hf Hf O O O O Hf O Hf Hf O O Hf Hf O O Hf O Hf Hf O Hf O Hf O Hf O O O O O Hf O O Hf O O O Hf O O O O O O O O O O O Hf O Hf O Pa Ti O O O O O O O Ti O Pa", "tags": "1101100101110010011011110110010001000101000001111001001000110110100010101112221221122122211212112222111212211222211211112211221211212112212211121111111111111", "positions_angstrom": [[4.176, 9.912, 11.52], [3.822, 6.744, 9.743], [6.627, 9.704, 5.422], [9.485, 1.898, 12.013], [7.876, 7.491, 13.829], [6.718, 4.893, 7.616], [4.509, 2.993, 8.329], [5.9, 2.887, 9.127], [7.6, 8.615, 7.714], [0.126, 0.728, 12.16], [5.85, 3.378, 12.144], [6.486, 7.73, 9.896], [5.556, 5.339, 5.279], [1.045, 4.351, 5.94], [4.246, 9.901, 9.902], [8.348, 3.036, 8.28], [1.243, 9.675, 5.553], [7.336, 4.65, 10.27], [10.083, 6.31, 10.327], [0.204, 8.68, 6.33], [4.556, 8.3, 11.716], [7.517, 8.449, 15.115], [2.703, 0.062, 11.906], [0.65, 7.529, 10.097], [4.457, 6.346, 7.399], [8.029, 1.269, 12.216], [5.119, 7.202, 10.617], [7.862, 9.688, 6.499], [9.864, 2.401, 6.243], [0.311, 4.849, 10.162], [4.021, 10.445, 8.439], [7.293, 3.114, 5.831], [2.915, 6.08, 5.306], [0.512, 3.226, 9.872], [3.371, 5.82, 8.461], [4.822, 3.277, 6.75], [7.117, 3.914, 8.86], [8.992, 9.076, 9.872], [1.555, 5.878, 6.195], [6.582, 4.733, 11.724], [3.652, 4.265, 8.879], [3.831, 10.454, 5.318], [1.917, 5.953, 7.777], [3.85, 1.557, 8.528], [6.113, 4.17, 6.278], [1.396, 0.734, 11.17], [5.506, 5.976, 11.624], [9.529, 6.616, 11.821], [5.188, 0.308, 12.344], [1.891, 1.73, 6.172], [5.171, 9.845, 7.457], [1.658, 2.265, 10.615], [8.015, 0.734, 6.988], [0.844, 2.901, 6.676], [8.752, 6.276, 13.196], [9.223, 9.119, 5.821], [2.683, 10.059, 7.603], [0.941, 3.118, 8.29], [0.103, 8.956, 9.522], [7.944, 8.002, 9.177], [2.395, 0.167, 6.117], [2.596, 5.837, 14.546], [8.367, 9.815, 14.9], [8.362, 2.306, 6.809], [0.995, 10.206, 9.989], [4.749, 7.971, 5.4], [0.517, 7.113, 5.938], [4.431, 6.442, 5.784], [8.86, 6.619, 9.236], [0.293, 8.938, 7.937], [9.669, 2.544, 10.505], [5.069, 9.499, 5.858], [3.453, 10.032, 16.497], [6.218, 1.341, 18.762], [-0.188, 9.908, 15.381], [2.648, 9.325, 20.673], [3.766, 7.576, 20.962], [5.13, 0.574, 22.434], [1.165, 1.127, 18.37], [2.647, 5.83, 20.674], [3.763, 0.575, 20.96], [9.786, 5.687, 14.294], [4.158, 4.386, 16.27], [6.429, 9.319, 22.063], [2.648, 2.327, 20.672], [5.917, 8.694, 15.215], [7.898, 5.822, 20.674], [5.175, 2.319, 20.476], [7.573, 0.569, 22.485], [-0.37, 6.02, 17.232], [8.131, 5.791, 17.87], [1.18, 9.324, 22.067], [8.382, 9.256, 18.12], [2.324, 4.077, 22.486], [8.488, 0.793, 18.842], [3.678, 4.001, 18.881], [7.573, 4.068, 22.484], [3.763, 4.078, 20.96], [7.578, 7.571, 22.491], [6.426, 2.319, 22.06], [2.763, 2.23, 18.201], [3.039, 2.805, 13.782], [1.29, 0.494, 14.671], [1.178, 2.326, 22.062], [4.736, 8.889, 17.272], [-0.118, 4.076, 22.436], [7.9, 9.319, 20.673], [9.374, 3.572, 14.961], [2.786, 2.24, 16.251], [9.017, 7.571, 20.965], [9.013, 4.071, 20.961], [-0.071, 9.314, 20.483], [6.428, 5.82, 22.063], [0.458, 8.123, 15.06], [0.886, 6.274, 15.555], [2.33, 7.578, 22.493], [-0.454, 2.16, 18.212], [6.169, 5.456, 17.626], [-0.469, 9.742, 17.273], [6.438, 9.966, 17.858], [5.176, 9.317, 20.479], [5.136, 7.571, 22.436], [6.384, 1.788, 13.165], [7.909, 7.816, 16.594], [5.132, 4.074, 22.434], [1.178, 5.826, 22.066], [9.66, 2.102, 16.287], [-0.075, 2.319, 20.478], [7.333, 2.933, 14.584], [6.186, 4.046, 15.904], [5.176, 5.821, 20.478], [0.863, 4.139, 15.477], [-0.074, 5.82, 20.48], [9.051, 4.17, 18.808], [8.701, 7.483, 18.93], [2.324, 0.577, 22.484], [7.897, 2.318, 20.67], [6.27, 2.609, 17.423], [-0.114, 7.57, 22.441], [-0.118, 0.576, 22.435], [4.192, 0.86, 18.782], [4.167, 5.758, 17.938], [4.248, 7.158, 16.36], [9.014, 0.57, 20.961], [5.669, 5.569, 14.522], [3.308, 0.662, 14.648], [0.696, 5.383, 18.565], [2.046, 6.036, 17.535], [1.073, 3.656, 18.342], [3.441, 8.802, 14.016], [5.214, 1.378, 14.815], [7.732, 5.094, 12.789], [4.096, 7.641, 18.788], [8.103, 4.736, 16.156], [2.694, 3.848, 15.131], [9.809, 2.98, 13.147], [4.459, 7.136, 14.181]]}, "run_times": ["melt and quench of 2 cells with the learned potential PET-MAD, 64 runs (157 atoms): 2,881 to 5,072 s each on 4 vCPUs (AMD EPYC, Intel Xeon).", "r²SCAN relaxation, 128 runs (157 atoms): 194 to 1,286 s each on 16 vCPUs (AMD EPYC, Intel Xeon).", "HSE06 single point, 4 runs (157 atoms): 409 to 692 s each on 16 vCPUs (AMD EPYC)."]}